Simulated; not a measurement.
{"guest": "H", "face": "Pt(111)", "about": "H in place of Pt, from the face inwards. That bears on whether it gathers at the face of a growing film of Pt, or is buried in it.", "method": "Plane-wave PAW DFT in VASP 6.6.1, with its usual datasets at 450 eV. rev-vdW-DF2 made the structures, from the proposals of the learned potential PET-MAD. RPBE, BEEF-vdW and r²SCAN+rVV10 are single points on those, with all lengths scaled to each one's own lattice. The face is an ideal one, in a small cell with no other defect, and energies are electronic unless they say otherwise. The slab is Pt42, 11.4 Å thick with its lowest 14 atoms held, in a cell of 0.47 nm² by 24.9 Å. Its k-mesh is 3×3 for structures and 5×5 for energies, which are extrapolated from a Gaussian smearing of 0.2 eV, and have a dipole correction. The slab's runs have no spin, and each state was tested for a magnet from one start in rev-vdW-DF2. Against rev-vdW-DF2's, lengths are +1.0% in RPBE, +1.1% in BEEF-vdW, -0.4% in r²SCAN+rVV10. The guest is counted from ½ H2, in the gas, and the atom that it replaces from solid Pt.", "search": "One Pt atom was replaced in each of 3 of its planes. At each site, PET-MAD relaxed 32 starts up to 1.5 Å off the site, and DFT the lowest one or two that stayed within 2.4 Å of it and left the other atoms on theirs. Any structure in which whole planes of the film had slid was set aside, even if lower, since these values are for the unfaulted film. The guest may be lower between the atoms, on top of the face, or where a neighbour has filled the site, none of which is sought here, and nor is any barrier.", "known_errors": ["Our check against measurements, mostly quoted ones, had only lone atoms in pure metals, with no halogen and only two on a lattice site. It added the interstitials' zero-point energies. For the deepest H's energy against the enthalpy of solution in the bulk, in 14 cases (H), rev-vdW-DF2 was off by a mean 0.11 eV (24% of their mean size), and by 21% in the changes between them, which met our mark. The first figure is 42% in RPBE, 52% in BEEF-vdW and 23% in r²SCAN+rVV10. For the face's state against the deepest, beside the enthalpy of segregation, in 15 cases (C, S, Si and H), rev-vdW-DF2 was off by a mean 0.29 eV (23% of their mean size), and by 56% in the changes between them, which missed our mark. The first figure is 25% in RPBE, 25% in BEEF-vdW and 30% in r²SCAN+rVV10. Those on a lattice site were off by 0.70 eV (50%) and 0.75 eV (79%), against measurements that we had marked beforehand as weak.", "In random samples, the differences between a case's states and tops moved by a mean 0.01 eV (1% of their mean size) and at most 0.10 eV, in 174 cases, with two more k-points each way in rev-vdW-DF2. Lone atoms' formation energies then moved by a mean 0.01 eV (1% of their mean size) and at most 0.14 eV, in 171 cases. The Bader charges' grid wasn't tested.", "Our DFT code, a second code with its own datasets, differed on the energies between states and tops by a mean 0.02 eV (1% of their mean size) and at most 0.14 eV, in 122 cases, and in r²SCAN+rVV10 by a mean 0.02 eV (1% of their mean size) and at most 0.15 eV, in 122 cases. It didn't repeat the formation energies.", "On lattice sites, a larger slab moved those differences in rev-vdW-DF2 by a mean 0.11 eV (13% of their mean size) and at most 0.53 eV, in 18 cases, and the formation energies by a mean 0.09 eV (5% of their mean size) and at most 0.59 eV, in 20 cases.", "Between the atoms, a larger slab moved those differences in rev-vdW-DF2 by a mean 0.08 eV (4% of their mean size) and at most 0.37 eV, in 9 cases, and the formation energies by a mean 0.05 eV (4% of their mean size) and at most 0.20 eV, in 9 cases.", "With three times the starts, on the same potential, 1 of 119 states and 1 of 15 tops were new or over 0.05 eV lower."], "sites": [{"site_under_the_outermost_atoms_Å": 0.0, "the_guest_lies": "at the side of the vacancy, whose own cost these energies include", "formation_energy_eV": {"rev-vdW-DF2": 0.49, "RPBE": 0.46, "BEEF-vdW": 0.53, "r²SCAN+rVV10": 0.4, "range": "0.13 eV, 28% of their mean size", "signs": "agree"}, "energy_over_that_at_4.6_Å_eV": {"rev-vdW-DF2": -0.19, "RPBE": -0.06, "BEEF-vdW": -0.24, "r²SCAN+rVV10": -0.06, "range": "0.18 eV, 131% of their mean size", "signs": "agree"}, "in_rev-vdW-DF2": {"move_off_the_site_Å": 1.97, "height_over_the_clean_face's_outermost_atoms_Å": 0.82, "nearest_neighbours_Å": {"Pt": [1.75, 1.76]}, "bader_charge_e": -0.03, "largest_move_of_a_film_atom_Å": 0.09, "it_and_its_neighbours_Å": "H 0.00 0.00 0.82; Pt -1.54 0.12 -0.01; Pt 1.16 1.02 -0.01"}}, {"site_under_the_outermost_atoms_Å": 2.3, "the_guest_lies": "at the side of the vacancy, whose own cost these energies include", "formation_energy_eV": {"rev-vdW-DF2": 0.43, "RPBE": 0.27, "BEEF-vdW": 0.52, "r²SCAN+rVV10": 0.19, "range": "0.33 eV, 94% of their mean size", "signs": "agree"}, "energy_over_that_at_4.6_Å_eV": {"rev-vdW-DF2": -0.25, "RPBE": -0.26, "BEEF-vdW": -0.25, "r²SCAN+rVV10": -0.27, "range": "0.02 eV, 8% of their mean size", "signs": "agree"}, "in_rev-vdW-DF2": {"move_off_the_site_Å": 1.46, "height_over_the_clean_face's_outermost_atoms_Å": -0.85, "nearest_neighbours_Å": {"Pt": [1.81, 1.81, 1.81]}, "bader_charge_e": 0.03, "largest_move_of_a_film_atom_Å": 0.12, "it_and_its_neighbours_Å": "H 0.00 0.00 -0.85; Pt -1.09 -1.24 -0.09; Pt 1.62 -0.32 -0.09; Pt -0.53 1.56 -0.09"}}, {"site_under_the_outermost_atoms_Å": 4.6, "the_guest_lies": "at the side of the vacancy, whose own cost these energies include", "formation_energy_eV": {"rev-vdW-DF2": 0.68, "RPBE": 0.52, "BEEF-vdW": 0.77, "r²SCAN+rVV10": 0.46, "range": "0.31 eV, 51% of their mean size", "signs": "agree"}, "in_rev-vdW-DF2": {"move_off_the_site_Å": 1.31, "height_over_the_clean_face's_outermost_atoms_Å": -3.26, "nearest_neighbours_Å": {"Pt": [1.83, 1.83, 1.83]}, "bader_charge_e": 0.04, "largest_move_of_a_film_atom_Å": 0.12, "it_and_its_neighbours_Å": "H 0.00 0.00 -3.26; Pt -1.07 -1.22 -2.42; Pt -0.52 1.54 -2.42; Pt 1.59 -0.32 -2.42"}}], "run_times": ["rev-vdW-DF2 single points on a crystal at several volumes in VASP (1 atoms): 353 s on 16 vCPUs (Intel Xeon).", "RPBE single points on a crystal at several volumes in VASP (1 atoms): 21 s on 16 vCPUs (AMD EPYC).", "BEEF-vdW single points on a crystal at several volumes in VASP (1 atoms): 467 s on 16 vCPUs (AMD EPYC).", "r²SCAN+rVV10 single points on a crystal at several volumes in VASP (1 atoms): 132 s on 16 vCPUs (AMD EPYC).", "a search with the learned potential PET-MAD, 4 runs (42 atoms): 35 to 78 s each on 16 vCPUs (AMD EPYC, Intel Xeon).", "rev-vdW-DF2 relaxation of a slab in VASP, with the learned potential PET-MAD choosing the steps, 8 runs (42 atoms): 280 to 561 s each on 16 vCPUs (AMD EPYC, Intel Xeon).", "rev-vdW-DF2 single point on a slab in VASP, with Bader's charges by critic2, 6 runs (42 atoms): 279 to 467 s each on 16 vCPUs (AMD EPYC, Intel Xeon).", "RPBE, BEEF-vdW and r²SCAN+rVV10 single points on a slab in VASP, 4 runs (42 atoms): 1,341 to 2,594 s each on 16 vCPUs (AMD EPYC, Intel Xeon).", "rev-vdW-DF2 test for spin in VASP, 4 runs (42 atoms): 726 to 1,608 s each on 16 vCPUs (AMD EPYC, Intel Xeon).", "rev-vdW-DF2 relaxation of a molecule, and its single points in four functionals, in VASP (2 atoms): 132 s on 16 vCPUs (AMD EPYC)."]}